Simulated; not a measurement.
{"formula": "Mg2NiO3", "space_group": "P-3m1", "property": "lattice thermal conductivity", "of": {"temperature_K": 600}, "method": {"name": "the phonons' Boltzmann equation with three-phonon, four-phonon and isotope scattering but none by spins, and wave-like tunnelling between branches, on forces from r²SCAN+U", "program": "The DFT code, phono3py 4.13 and FourPhonon 1.3, with our own scripts for the force constants", "known_error": "In our test of r²SCAN near 300 K on 44 crystals that are bonded in three dimensions, it lay typically 13% above single crystals' measured values and 50% above polycrystals', and one in ten was off by a factor of 2. None of those was a metal or a magnet, or held hydrogen."}, "notes": ["The conductivity is a mean over directions, for the perfect lattice as it is at 0 K, whether or not that survives to this temperature.", "The force constants were fitted to the forces in 124 randomly displaced supercells, with Born charges found by perturbation theory with PBEsol+U, on the crystal as relaxed in that, with a U of 6.2 eV on Ni.", "The forces are those of the ferromagnetic state that was calculated, at 0 K. Heat that the spins carry is left out, and so is their scattering of phonons. That scattering would lower the lattice's part, above all where the spins are disordered. In our test at 300 K, MnF₂, MnO and MnTe, and NiO and Fe₂O₃ with a U, came out at 0.7 to 1.4 times their measured conductivities, but Cr₂O₃ at 3.4 times.", "The strongest bonds set the cubic forces' share, which says little of a loosely held atom.", "The carriers' medians are weighted by the heat that each mode carries, and that of the free path needn't be the product of the other two. These medians follow whichever modes still carry the heat, so more scattering can raise them.", "Branches are counted from the lowest at each wavevector.", "The phonons' mesh has 2,023 wavevectors, and a listed mode's share of the heat is that of all its equivalent wavevectors together. The modes nearest Γ also stand for the longer waves that the mesh misses, so their shares, and those of the lowest frequencies, depend on the mesh.", "Tunnelling between branches is in the conductivity, and is left out of the shares of the heat and of the medians.", "The crystal is taken as perfectly ordered, and any mixing of its elements on one kind of site, as in a solid solution, would usually lower the conductivity, and greatly if their masses differ widely.", "An element's sites are numbered in the order in which the structure lists them.", "The heat capacity and the diffusivity too are the vibrations' alone.", "Wavevectors q are in the reciprocal axes of the conventional cell.", "The remaining notes are on the crystal's structure and ground state.", "In our tests on oxides of divalent Mn or Ni, the gap in r²SCAN with a U was mostly too narrow, by up to 1.8 eV.", "r²SCAN+U can choose the wrong magnetic order, or give one to a crystal that really has none."], "caution": "The crystal's structure or ground state is in some doubt; see the notes after the results.", "structure": {"cell": {"a": 2.975, "c": 7.231}, "sites": [["Mg", "2d", "1/3", "2/3", 0.3321], ["Ni", "1a", 0, 0, 0], ["O", "1b", 0, 0, 0.5], ["O", "2d", "1/3", "2/3", 0.8319]], "relaxed_in": "r²SCAN+U (U = 2.4 eV on Ni)", "starting_structure": "a calculated one from the Open Quantum Materials Database"}, "values": {"conductivity_W_per_m_K": 11, "conductivity_by_axis_W_per_m_K": {"a": 13, "b": 13, "c": 8.6}, "isotopically_pure_conductivity_W_per_m_K": 12, "conductivity_in_100_nm_grains_W_per_m_K": 8.4, "conductivity_by_axis_within_one_100_nm_grain_W_per_m_K": {"a": 9.8, "b": 9.8, "c": 5.4}, "frequency_below_which_heat_is_carried_in_100_nm_grains_cm-1": {"50%": 201, "90%": 410}, "percent_of_heat_by_the_lowest_three_branches_in_100_nm_grains": 52, "lattice_thermal_diffusivity_mm2_per_s": 2.7, "isochoric_heat_capacity_MJ_per_m3_K": 4.17, "heat_carriers": {"median_free_path_nm": 11, "median_speed_km_per_s": 4.6, "median_lifetime_ps": 2.5, "percent_of_heat_capacity_that_carries_half_the_heat": 1.4}, "frequency_below_which_heat_is_carried_cm-1": {"50%": 135, "90%": 371}, "percent_of_heat_by_frequency_cm-1": {"0 to 50": 3, "50 to 100": 34, "100 to 150": 15, "150 to 200": 9, "200 to 250": 7, "250 to 300": 9, "300 to 350": 10, "350 to 400": 4, "400 to 450": 4, "over 450": 4}, "percent_of_heat_by_branch": {"1": 15, "2": 28, "3": 21, "4": 5, "5": 6, "6": 4, "7 to 18": 21}, "modes_that_carry_the_most_heat": [{"branch": 1, "at": "q = (1/17, 0, 1/7)", "equivalent_wavevectors": 6, "frequency_cm-1": 53, "speed_km_per_s": 5.1, "lifetime_ps": 58, "percent_of_heat": 4.8}, {"branch": 2, "at": "q = (1/17, 0, 1/7)", "equivalent_wavevectors": 6, "frequency_cm-1": 53, "speed_km_per_s": 5.1, "lifetime_ps": 54, "percent_of_heat": 4.5}, {"branch": 3, "at": "q = (1/17, 0, 0)", "equivalent_wavevectors": 6, "frequency_cm-1": 65, "speed_km_per_s": 8.4, "lifetime_ps": 16, "percent_of_heat": 4.2}, {"branch": 3, "at": "q = (0, 0, 1/7)", "equivalent_wavevectors": 2, "frequency_cm-1": 57, "speed_km_per_s": 8.6, "lifetime_ps": 45, "percent_of_heat": 4.0}, {"branch": 2, "at": "q = (1/17, 1/17, 0)", "equivalent_wavevectors": 6, "frequency_cm-1": 70, "speed_km_per_s": 5.2, "lifetime_ps": 35, "percent_of_heat": 2.7}, {"branch": 3, "at": "q = (0, 1/17, 1/7)", "equivalent_wavevectors": 6, "frequency_cm-1": 86, "speed_km_per_s": 8.2, "lifetime_ps": 9.6, "percent_of_heat": 2.1}, {"branch": 2, "at": "q = (0, 1/17, 1/7)", "equivalent_wavevectors": 6, "frequency_cm-1": 52, "speed_km_per_s": 5.1, "lifetime_ps": 22, "percent_of_heat": 1.9}, {"branch": 2, "at": "q = (1/17, 0, 0)", "equivalent_wavevectors": 6, "frequency_cm-1": 39, "speed_km_per_s": 5.1, "lifetime_ps": 18, "percent_of_heat": 1.8}], "heat_capacity_weighted_anharmonic_linewidth_percent_of_frequency": 2.4, "cubic_forces_at_classical_thermal_displacements_percent_of_harmonic": 21, "four_phonon_percent_of_heat_carrying_phonons_scattering": 13, "tunnelling_percent_of_conductivity": 5}, "ground_state": {"method": "r²SCAN+U", "program": "dft", "energy_above_hull_meV_per_atom": 12, "magnetic_order": "ferromagnetic", "kind_of_order_is_decided_in_this_method": false}, "notes_on_the_results": {"notes": ["The conductivity would be 18% higher without four-phonon scattering, and unchanged in the relaxation-time approximation.", "Our own correction for the longest sound waves, which phono3py's mesh samples poorly, gives 10% of the conductivity.", "The grains' walls are taken to scatter every phonon. The conductivity in grains includes 0.59 W/(m K) of tunnelling, which was calculated again with the walls' scattering added to the modes' widths. The values by axis within one grain include tunnelling.", "Tunnelling isn't calculated again for the mean values without four-phonon scattering and with one isotope of each element, but is held at 0.58 W/(m K).", "By the fitted force constants, the lowest optical mode at Γ is 194 cm⁻¹, moving the atoms mostly perpendicular to c, with 51% of its kinetic energy on Ni, 33% on Mg and 15% on O (15% on O1); and the lowest mode of the waves that double the cell, at A, is 103 cm⁻¹, moving the atoms mostly perpendicular to c, with 69% of its kinetic energy on Ni, 20% on O (20% on O2) and 11% on Mg. A mode can be low because its atoms are heavy, so these shares needn't show which atom is held most loosely.", "A separate calculation of its harmonic spectrum, by frozen waves, found no imaginary mode at its own wavevectors.", "The remaining notes are on the crystal's structure and ground state.", "Another structure of this formula, one from OQMD in space group Immm, lies 9 meV per atom below the crystal.", "The magnetic order is undecided, since the lowest states are too close to rank with confidence.", "The gap depends on the order: in r²SCAN+U and on the same k-points, another state, with opposed spins and no net moment, has a gap that is 0.08 eV wider."]}, "run_times": {"this_property": ["Drawing of randomly displaced supercells: 1 s on 4 vCPUs (AMD EPYC).", "r²SCAN+U single point, 106 runs (spin-polarised): from 9 s (18 atoms, 18 k-points) to 29 s (30 atoms, 12 k-points) on 4 vCPUs (AMD EPYC), summing to 30 min.", "r²SCAN+U single point, 22 runs (30 atoms, spin-polarised): from 9 s (20 k-points) to 18 s (36 k-points) on 16 vCPUs (AMD EPYC), summing to 4.2 min.", "PBEsol+U single point, 2 runs (6 atoms, spin-polarised): 6 s (243 k-points) and 8 s (735 k-points) on 4 vCPUs (AMD EPYC).", "PBEsol+U relaxation (6 atoms, 243 k-points, spin-polarised, 6 steps): 9 s on 4 vCPUs (AMD EPYC).", "PBEsol+U single point with band energies, 3 runs (6 atoms, 735 k-points, spin-polarised): from 6 s (bands at 7 k-points) to 10 s (bands at 140 k-points) on 4 vCPUs (AMD EPYC), summing to 23 s.", "PBEsol+U DFPT permittivity and Born charges with their ground state (6 atoms, 243 k-points, further k-points of its own for the field's response, spin-polarised): 17 s on 4 vCPUs (AMD EPYC).", "phono3py and FourPhonon, phonon Boltzmann transport with three-phonon scattering and randomly sampled four-phonon processes, after a fit of force constants to given forces (6 atoms, 2,023 three-phonon q-points): 9.5 min on 16 vCPUs (AMD EPYC).", "Together these used 5.7 vCPU-hours."]}}